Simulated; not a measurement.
{"conductor": "Al (fcc)", "boundary": "Σ29 (423)[11-2] symmetric tilt boundary", "disorientation_deg": 46.4, "series": ["The resistance of grain boundaries in Al (fcc): symmetric tilt about [11-2]", "The resistance of the Σ29 (423)[11-2] symmetric tilt boundary in cubic conductors"], "method": "Landauer transmission at zero bias between two semi-infinite perfect crystals, from plane-wave PAW DFT in our DFT code, in r²SCAN, PBEsol and LAK (the meta-GGA of Lebeda, Aschebrock and Kümmel), all on one structure. The junction's potential comes from a slab of 132 atoms, with about 15 Å or more of each crystal, k-points that span 38 Å or more, a Gaussian smearing of 0.1 eV and no search for lower electronic states. Each crystal's potential comes from a bulk run of its own. The plane waves fade out smoothly around 300 eV in r²SCAN, 300 eV in PBEsol and 570 eV in LAK. The conductance per area, G, is averaged over the electrons' energies at 300 K, with the atoms at rest, and is summed over 915 inequivalent k-points in r²SCAN, which the program refined. With G₁ and G₂ the perfect crystals' ballistic conductances, the specific resistance is 1/G − (1/G₁ + 1/G₂)/2, a formula that takes the arriving electrons' directions to be randomised. 1 fΩ m² is 10⁻¹⁵ Ω m². In r²SCAN, PBEsol and LAK we left out the program's second self-consistent run, at 300 K and on refined k-points.", "structure_found_by": "The clean boundary is flat, ordered and at 0 K. 910 trials on interatomic potentials, ranked by the learned potential PET-MAD, proposed its forms. r²SCAN relaxed the best in a periodic bicrystal, whose boundaries are about 14 Å apart, and this is the lowest that ended soundly, or the simplest that ties with it. It was then set between two perfect crystals at r²SCAN's lattice, which were held at the offset of that bicrystal's grains, and r²SCAN relaxed the 20 Å between them again, in a slab with about 7 Å or more of each.", "tests": "On 15 ordered grain boundaries in 11 conductors, 25 Å of each crystal in the slab changed the resistance by at most 0.5%. Relaxing a region about 10 Å thicker around each of those boundaries changed its resistance by at most 2%. As a second code, SIESTA with TBtrans repeated 200 of our smaller ordered boundaries in PBEsol, on the same structures and by the same formula. Of those, 95 had a guest, and 183 were drawn at random. It gave no result on 2 more. Our DFT code's whole resistance differed from SIESTA's by a median 1.3%, and by at most 20%.", "lab_check": "This method missed its lab check. As a share of what measured polycrystals show for each boundary crossed, which is itself uncertain by up to twofold, the median resistance of clean coincidence boundaries was about 90% in Al, 20% in Cu and 20% in Ni. Against less certain measurements it was about 50% in Au and 80% in Mo. Aluminium's coherent twin resisted 9 times as much as in its one measurement, in each of two programs. Earlier studies by this method missed too, as real boundaries in bulk metals resisted more than the calculated ones.", "results": {"r²SCAN": {"specific_resistance_fOhm_m2": 0.43, "conductance_per_fOhm_m2": 0.8718, "perfect_crystal's_ballistic_conductance_per_fOhm_m2": 1.4, "percent_of_channels_reflected": 37.5, "program's_estimate_of_the_k_sum's_error_in_the_conductance_percent": 0.7}, "PBEsol": {"specific_resistance_fOhm_m2": 0.363, "conductance_per_fOhm_m2": 0.9603, "perfect_crystal's_ballistic_conductance_per_fOhm_m2": 1.47, "percent_of_channels_reflected": 34.9, "program's_estimate_of_the_k_sum's_error_in_the_conductance_percent": 0.7}, "LAK": {"specific_resistance_fOhm_m2": 0.449, "conductance_per_fOhm_m2": 0.8473, "perfect_crystal's_ballistic_conductance_per_fOhm_m2": 1.37, "percent_of_channels_reflected": 38.1, "program's_estimate_of_the_k_sum's_error_in_the_conductance_percent": 0.8}}, "range_across_methods_as_percent_of_their_mean": 20.7, "resistivity_that_one_such_boundary_across_a_line_every_10_nm_would_add_uOhm_cm": {"r²SCAN": 4.3, "PBEsol": 3.63, "LAK": 4.49}, "copper_calculated_likewise": {"boundary": "Σ29 (423)[11-2] symmetric tilt boundary", "specific_resistance_fOhm_m2": {"r²SCAN": 0.252, "PBEsol": 0.249, "LAK": 0.261}, "this_boundary's_over_that": {"r²SCAN": 1.7, "PBEsol": 1.5, "LAK": 1.7}}, "the_boundary": {"about": "In r²SCAN, for the clean boundary in the periodic bicrystal. A bond joins atoms within 3.41 Å. An atom is disturbed if its neighbours lie, as a root mean square, over a tenth of the shortest bond from their places in either grain.", "lattice_constants_A": [3.995, 3.995, 3.995], "energy_J_m2": 0.658, "excess_volume_A3_per_A2": 0.38, "repeat's_area_A2": 43.0, "the_boundary's_plane_is": "a glide plane", "disturbed_atoms_per_nm2": 32.6, "net_bonds_missing_per_nm2": 23.3, "shortest_distances_A": {"bicrystal": {"Al–Al": 2.64}, "bulk": {"Al–Al": 2.82}}}, "its_electrons": {"method": "r²SCAN", "percent_reflected_at_0.15_eV_below_the_Fermi_level_at_it_and_0.15_eV_above": [36, 38, 37]}, "structure": {"repeat_in_the_plane_A": [[4.8924, 0.0, 0.0], [1.6308, 8.7822, 0.0]], "lower_crystal": {"fills_the_heights_below_A": 3.9, "vectors_A": [[4.8924, 0.0, 0.0], [1.6308, 8.7822, 0.0], [-2.4462, -1.3628, 0.3709]], "atoms_A": [["Al", 2.446, 7.268, 6.682]]}, "atoms_between_A": [["Al", 3.254, 8.025, 4.085], ["Al", 5.7, 6.669, 4.462], ["Al", 3.254, 5.307, 4.826], ["Al", 0.804, 3.949, 5.19], ["Al", 3.251, 2.589, 5.56], ["Al", 0.795, 1.22, 5.934], ["Al", 4.872, 8.642, 6.305], ["Al", 2.426, 7.278, 6.687], ["Al", 4.873, 5.911, 7.054], ["Al", 2.426, 4.553, 7.421], ["Al", 4.873, 3.187, 7.788], ["Al", 2.417, 1.822, 8.137], ["Al", 4.856, 0.447, 8.532], ["Al", 4.045, 7.863, 8.9], ["Al", 1.609, 6.518, 9.287], ["Al", 4.054, 5.148, 9.649], ["Al", 1.605, 3.805, 10.008], ["Al", 4.043, 2.408, 10.364], ["Al", 1.629, 1.07, 10.696], ["Al", 5.642, 8.483, 11.151], ["Al", 3.241, 7.09, 11.553], ["Al", 5.665, 5.807, 11.922], ["Al", 3.259, 4.36, 12.221], ["Al", 0.769, 3.001, 12.552], ["Al", 3.238, 1.688, 13.136], ["Al", 0.808, 0.379, 13.158], ["Al", 1.623, 4.77, 14.31], ["Al", 4.054, 6.079, 14.332], ["Al", 1.584, 7.392, 14.916], ["Al", 4.075, 8.751, 15.247], ["Al", 4.85, 1.416, 15.546], ["Al", 2.426, 2.699, 15.914], ["Al", 4.827, 4.092, 16.317], ["Al", 2.444, 5.461, 16.771], ["Al", 4.859, 6.799, 17.104], ["Al", 2.421, 8.196, 17.46], ["Al", 3.239, 0.757, 17.819], ["Al", 0.793, 2.127, 18.181], ["Al", 3.23, 3.472, 18.568], ["Al", 5.672, 4.838, 18.935], ["Al", 3.233, 6.214, 19.331], ["Al", 5.689, 7.578, 19.679], ["Al", 1.611, 0.162, 20.047], ["Al", 4.058, 1.519, 20.414], ["Al", 1.611, 2.886, 20.781], ["Al", 4.057, 4.251, 21.163], ["Al", 1.611, 5.611, 21.534], ["Al", 4.066, 6.98, 21.908], ["Al", 1.619, 8.34, 22.278], ["Al", 2.439, 0.916, 22.642], ["Al", 4.884, 2.278, 23.006], ["Al", 2.439, 3.634, 23.383]], "upper_crystal": {"fills_the_heights_above_A": 23.568, "vectors_A": [[-4.8924, 0.0, 0.0], [-1.6308, -8.7822, 0.0], [2.4462, 1.3628, 0.3709]], "atoms_A": [["Al", 4.077, 1.514, 20.415]]}}, "run_times": ["r²SCAN relaxation between two leads, in our DFT code (90 atoms): 12 s on one H100.", "r²SCAN transmission in our DFT code (132 atoms): 61 s on one H100.", "PBEsol transmission in our DFT code (132 atoms): 68 s on one H100.", "LAK transmission in our DFT code (132 atoms): 95 s on one H100."]}